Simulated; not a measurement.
{"formula": "Sc2CoRu", "space_group": "Fm-3m", "property": "magnetic moments under pressure", "method": {"name": "r²SCAN, from cells of slightly less and more volume with the shape and atoms relaxed, at 0 K", "program": "dft", "known_error": "In our tests of r²SCAN on three strongly magnetic metals, the net moment's fall with pressure was within 12% of the measured one in two of them, but three times too small in YFe₂, and in 29 crystals whose d ln m/d ln V was 1 or more, another meta-GGA found no magnetic order in half, and typically differed by a factor of two in the rest."}, "notes": ["The remaining notes are on the crystal's structure and ground state.", "r²SCAN puts the magnetic metals Cr, Fe and Co too low in energy beside many of their compounds, so one that has been made can seem unstable, most of all where that element is among its competing phases.", "r²SCAN can give a metal moments that are too large, or that the real one lacks, and can choose the wrong order."], "values": {"log_moment_slope_with_log_volume": 2.82, "hydrostatic_bulk_modulus_GPa": 115}, "structure": {"cell": {"a": 6.348}, "sites": [["Sc", "8c", 0.25, 0.25, 0.25], ["Co", "4a", 0, 0, 0], ["Ru", "4b", 0.5, 0.5, 0.5]], "relaxed_in": "r²SCAN", "starting_structure": "a calculated one from the Open Quantum Materials Database"}, "ground_state": {"method": "r²SCAN", "program": "dft", "energy_above_hull_meV_per_atom": 24, "magnetic_order": "antiferromagnetic"}, "notes_on_the_results": {"notes": ["With 2% less and more volume (steps of 0.02 in ln V), and the shape and atoms relaxed, in the same magnetic order, the pressure changes by +2.37 and −2.22 GPa, which is a bulk modulus of 115 GPa.", "The integral of the spin density's size, which is 0.44 μB per atom, changes by −6.08% when squeezed and by +5.18% when stretched, so d ln m/d ln V is 2.82."]}, "run_times": {"this_property": ["r²SCAN relaxation in a fixed cell, 5 runs (8 atoms, 864 k-points, spin-polarised): from 17 s (1 step) to 23 s (2 steps) on 16 vCPUs (AMD EPYC), summing to 96 s."]}}